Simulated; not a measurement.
{"fragment": "SiCl4", "formula": "SiCl4", "covered_by": "Pt*, 16 in the cell, or 10.1 a nm²", "face": "PtSi(011)", "about": "Part of a network of reactions for the thermal atomic layer deposition of PtSi on itself. The slab was cut from the crystal at rev-vdW-DF2's lattice (a = 5.657, b = 3.626, c = 5.967 Å), and is 8.2 Å thick, with its lowest 50% of atoms held and Si outermost. In rev-vdW-DF2 it had the lowest surface energy of 37 endings of 9 low-index faces that aren't polar, each in its smallest cell, at chemical potentials midway between those of the film's equilibria with its two neighbouring solids. In rev-vdW-DF2's tests of this slab with Cl, CO and an adatom, a finer k-mesh than the energies' moved an energy of adsorption by up to 0.02 eV (1.4%), and more held layers by 0.11 eV (9.7%), where the percentages are of those energies' mean size.", "method": "Plane-wave PAW DFT in our DFT code. rev-vdW-DF2 made the structures and vibrations, from starts that learned potentials proposed, and r²SCAN+rVV10, optB88-vdW and RPBE are single points on those structures. optB88-vdW is close kin to rev-vdW-DF2, so their agreement shows little. RPBE has no dispersion, so it binds large fragments too weakly, to the slab and to each other. A star marks what is adsorbed. Energies are electronic, with no zero-point energy unless they say so. PET-MAD ran with D3 dispersion. The slab is Pt48Si48, with its lowest 48 atoms held, in a cell of 1.58 nm² by 27.5 Å, with a dipole correction. Its k-mesh is 2×2 shifted for structures and 2×2 shifted for energies, which are extrapolated from a Gaussian smearing of 0.2 eV. Each energy had a search for lower electronic states. rev-vdW-DF2's also tested for a magnet, and the other methods have spin only where it found one. In a bond or a structure the slab's atoms are marked (s) and the layer's (l), and z is from the slab's highest atom under the layer alone. Atoms count as bonded within 1.22 times the sum of their covalent radii plus 0.1 Å, and hollows of different stacking aren't told apart. Wavenumbers are with the slab held still, so by the reduced mass the stretch of a bond to one of its atoms is too low, by up to about half where that atom is much the lighter. The layer is held still too, so the stretch of a heavy atom's bond to one of its light atoms can be several times too low. The layer serves as the surface. Its atoms stay near their places in the lowest arrangement found in which all touch the slab, and none of the slab's moves by over about 1.8 Å. Each energy is taken against that layer alone. Whatever the equation names is added to the whole layer. Whether such a layer would form, or last at a process's temperature, isn't tested here.", "the_layer_alone_in_rev-vdW-DF2": {"copies_by_their_bonds": {"Pt to 2 Pt and 2 Si": 5, "Pt to 1 Pt and 2 Si": 4, "Pt to 3 Pt and 2 Si": 3, "Pt to 2 Si": 3, "Pt to 2 Pt and 1 Si": 1}, "contacts_of_bonding_length_between_copies": {"Pt–Pt": 24}, "it_rebuilds_the_face": "It moves atoms of the slab by up to about 1.8 Å."}, "known_errors": ["Against 9 binding energies of H, O and small molecules on Ru, Rh and Ir, derived from measurements, the mean absolute error was 0.33 eV (29% of the mean size) in rev-vdW-DF2, 0.49 (43%) in r²SCAN+rVV10, 0.33 (29%) in optB88-vdW and 0.29 (25%) in RPBE. In rev-vdW-DF2, all of them were too strong. RPBE's error is mostly that of NH₃ and two alkanes, which it binds too weakly or not at all. In rev-vdW-DF2, 7 differences between them of over 0.2 eV (0.61 on average) were 25% off, and 100% had the right sign. So rev-vdW-DF2 missed our pass mark (0.2 eV and 25%, with differences under 50% off and 85% right in sign). Trends between faces are barely tested. No measured case had a halogen, a precursor or a large ligand, or was on Mo or a compound.", "That check is of clean faces. Among spectators only two values were checked, water's binding among O on Ru and CO's barrier to burning among O on Rh (with 0.44 of a layer, against the measured 0.5), and the mean absolute error was 0.18 eV (20% of the mean size) in rev-vdW-DF2, 0.33 (37%) in r²SCAN+rVV10, 0.18 (21%) in optB88-vdW and 0.27 (30%) in RPBE. These are too few for a pass.", "A lower arrangement may exist. A fragment that is no step's reactant has seldom had such a start.", "Of 161 random states and tops on covered faces, a search twice as long from another seed found one lower by over 0.1 eV for 29 (18%), by 1.12 eV at most, and only a higher one for 25. It found one for 1 of the 2 that had none.", "In 14 random cases with no spin in the narrower cells, VASP's r²SCAN+rVV10 gave the saddles' heights over their two ends within 0.008 eV of this program's on average (1.0% of their mean size), and 0.04 eV at worst."], "search": "The learned potential PET-MAD relaxed 112 starts, and then 96 changes to the lowest. The starts brought the free molecule down onto the layer, so a lower form may lie behind a barrier. Another learned potential relaxed the lowest again, with more starts. DFT relaxed 5 of the proposed structures.", "reaction": "SiCl4(g) → SiCl4*", "its_energy_eV": {"covered": {"rev-vdW-DF2": -0.61, "r²SCAN+rVV10": -0.81, "optB88-vdW": -0.74, "RPBE": 0.43, "range": "1.24 eV, 192% of their mean size (0.20 eV without RPBE)", "signs": "differ, but only by RPBE's"}, "clean": {"rev-vdW-DF2": -0.39, "r²SCAN+rVV10": -0.44, "optB88-vdW": -0.51, "RPBE": 0.24}}, "rise_from_the_clean_face_eV": {"rev-vdW-DF2": -0.22, "r²SCAN+rVV10": -0.37, "optB88-vdW": -0.23, "RPBE": 0.19, "range": "0.56 eV, 222% of their mean size (0.15 eV without RPBE)", "signs": "differ, but only by RPBE's"}, "in_rev-vdW-DF2": {"bonded": "Cl to 1 Pt", "bonded_on_the_clean_face": "no bond to the slab", "bonds_to_the_slab_Å": {"Cl3–Pt(l)": [2.62]}, "own_bonds_Å": {"Cl1–Si2": 2.03, "Si2–Cl3": 2.08, "Si2–Cl4": 2.03, "Si2–Cl5": 2.03}, "bader_charge_e": 0.04, "bader_charges_e": {"Cl1": -0.72, "Si2": 2.85, "Cl3": -0.67, "Cl4": -0.71, "Cl5": -0.7}, "work_function_eV": {"the_layer_alone": 5.36, "with_it": 4.96}, "wavenumbers_cm-1": "18 22 27 47 49 70 138 152 198 205 209 383 524 589 600", "structure_Å": "Cl1 0.00 0.00 2.99; Si2 -1.56 1.24 3.37; Cl3 -2.97 1.03 1.86; Cl4 -0.94 3.17 3.45; Cl5 -2.49 0.72 5.10; Pt(l) -1.95 1.87 -0.40"}, "notes": ["SiCl4* is bound differently on the clean face (no bond to the slab), so the two faces' values are of unlike states."], "run_times": ["a search for a fragment's layers with the learned potential PET-MAD (128 atoms): 9,086 s on 16 vCPUs (AMD EPYC).", "anneals by molecular dynamics, and relaxations with a learned potential, and not DFT (112 atoms): 109 s on one shared H100.", "relaxations with a learned potential, and not DFT, 2 runs (112 to 117 atoms): 4 to 16 s each on one shared H100.", "rev-vdW-DF2 relaxation of a slab in our DFT code, 9 runs (112 to 117 atoms): 240 to 1,287 s each on 16 vCPUs (AMD EPYC, Intel Xeon).", "rev-vdW-DF2 single point on a slab in our DFT code, with a search for lower electronic states, 5 runs (112 to 117 atoms): 41 to 518 s each on 16 vCPUs (AMD EPYC, Intel Xeon).", "a search for a fragment's poses with the learned potential PET-MAD (117 atoms): 940 s on 16 vCPUs (AMD EPYC).", "r²SCAN+rVV10 single point on a slab in our DFT code, with a search for lower electronic states, 2 runs (112 to 117 atoms): 166 to 286 s each on 16 vCPUs (AMD EPYC).", "optB88-vdW single point on a slab in our DFT code, with a search for lower electronic states, 2 runs (112 to 117 atoms): 75 to 274 s each on 16 vCPUs (AMD EPYC, Intel Xeon).", "RPBE single point on a slab in our DFT code, with a search for lower electronic states, 2 runs (112 to 117 atoms): 80 to 117 s each on 16 vCPUs (Intel Xeon).", "rev-vdW-DF2 force constants of an adsorbate by finite differences in our DFT code (117 atoms): 1,014 s on 16 vCPUs (AMD EPYC)."]}